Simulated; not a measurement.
{"material": "amorphous Ta₆₁Al₂₂Si₁₇ oxide", "family": "optical oxide films and glasses", "design": {"base": "Ta", "second": "Al", "second_percent": 22, "third": "Si", "third_percent": 17, "fourth": null, "fourth_percent": 0}, "nominal_atomic_percent": {"Al": 6.89, "O": 68.7, "Si": 5.32, "Ta": 19.09}, "method": "One cell of this glass, which learned potentials quenched from the melt and DFT then relaxed. One cell's values scatter about the glass's. Springs kept the hot anions from pairing. So fast a quench leaves more disorder than a real glass has, and the composition may really crystallise or unmix. VASP then calculated the cells in r²SCAN+rVV10 at one k-point, without spin. A cell counts as relaxed if no force is over 0.15 eV/Å. A learned potential proposes how the ions follow a strain or a field, and directions in which it slides are pinned. That can leave one cell's modulus a fifth too high. The moduli are Voigt's averages, an upper bound. Neighbours are counted within 1.32 times the cation's usual distance to its three nearest anions, and their means are over the cations. The mean bond length averages each kind of bond's median. The formation energy is from the elements' crystals and molecules, whose runs had their own cutoff and k-meshes, with no correction. The electrons' responses are plain r²SCAN's. The spectrum is of independent electrons on a finer mesh, with the empty bands raised by HSE06's shift. Tauc's line is fitted where α is 30,000 to 200,000 per cm, and no gap is given where it ends well below the cells' lowest transitions. The index is at 633 nm, from ε∞ in a finite field, with that spectrum's dispersion.", "check_against_measurements": {"summary": "Against measurements on dense films and bulk glasses of oxides and oxynitrides, this method's mean error, and its root-mean-square error in a change, were: density 1% low and 5% (45 cases); Young's modulus 18% low and 21% (29 cases); index 1% high and 3% (34 cases); dielectric constant κ 3% low and 37% (76 cases); Tauc gap 13% low and 23% (31 cases, and 1 with no value). Over amorphous materials of all sorts, they were 1% high and 2% for 50 bond lengths, and 1% high and 13% for 53 coordination numbers. No formation energy or thermal conductivity was compared.", "properties": {"density": {"bar": "met", "least_change_taken_as_resolved": "12%"}, "Young's modulus": {"bar": "missed, with an error in a change of 21% (23% among films), against a bar of 11% and 64% for predicting no change", "least_change_taken_as_resolved": "26%"}, "refractive index": {"bar": "missed, with an error in a change of 4.1% among films, against a bar of 3.5% and 19% for predicting no change", "least_change_taken_as_resolved": "7%"}, "dielectric constant κ": {"bar": "missed, with an error in a change of 37% (45% among films), against a bar of 15% and 90% for predicting no change", "least_change_taken_as_resolved": "57%"}, "Tauc gap": {"bar": "missed, with an error in a change of 23%, against a bar of 9% and 39% for predicting no change", "least_change_taken_as_resolved": "26%"}, "mean bond length": {"bar": "missed, with an error in a change of 2.7% among films, against a bar of 2% and 22% for predicting no change", "least_change_taken_as_resolved": "4%"}, "mean coordination number": {"bar": "missed, with an error in a change of 13% (15% among films), against a bar of 10% and 69% for predicting no change", "least_change_taken_as_resolved": "17%"}}}, "atoms_in_the_cell": {"Al": 7, "O": 68, "Si": 5, "Ta": 19}, "density_g_per_cm3": 6.143, "youngs_modulus_gpa": 106.935, "mean_coordination": 5.226, "mean_bond_length_angstrom": 1.887, "formation_energy_ev_per_atom": -3.037, "static_dielectric_constant": 12.208, "refractive_index": 1.939, "tauc_gap_ev": 4.694, "bulk_modulus_gpa": 70.269, "shear_modulus_gpa": 42.898, "electronic_dielectric_constant": 3.628, "hse06_gap_between_levels_at_gamma_ev": 4.511, "failures": [], "structure_from_the_learned_potential": {"cubic_cell_side_angstrom": 11.026, "positions_angstrom": {"Al": [[6.492, 10.039, 4.121], [0.721, 4.029, 4.414], [10.016, 4.61, 6.287], [0.942, 0.783, 4.944], [6.207, 7.25, 10.915], [9.916, 6.206, 3.658], [0.954, 6.943, 9.104]], "O": [[10.284, 1.027, 9.147], [6.726, 0.084, 2.623], [9.235, 8.532, 6.836], [4.334, 7.998, 7.291], [9.161, 9.172, 1.805], [8.032, 7.152, 10.752], [1.719, 8.196, 5.343], [10.922, 10.279, 5.234], [9.512, 9.399, 9.844], [0.694, 1.299, 6.644], [6.546, 6.72, 6.441], [9.589, 3.276, 7.372], [6.754, 4.285, 5.5], [8.098, 0.204, 0.076], [6.396, 8.956, 0.403], [0.258, 2.302, 4.168], [8.31, 9.589, 4.312], [4.431, 1.847, 9.396], [3.243, 8.901, 1.294], [5.679, 2.213, 7.109], [3.527, 9.139, 9.398], [7.646, 2.324, 1.481], [0.75, 4.197, 6.258], [0.41, 3.871, 2.047], [10.736, 6.013, 9.957], [4.716, 10.894, 10.996], [7.429, 2.248, 4.037], [8.17, 6.636, 4.038], [5.54, 0.145, 5.106], [9.989, 4.643, 4.527], [2.425, 3.739, 3.58], [5.233, 7.1, 9.537], [0.583, 0.128, 3.138], [4.446, 7.411, 4.821], [1.968, 1.764, 1.779], [7.437, 2.161, 9.323], [0.946, 5.853, 3.82], [5.673, 6.205, 1.119], [3.927, 0.184, 2.68], [1.343, 6.668, 0.967], [8.821, 4.085, 10.814], [6.149, 4.337, 2.934], [3.109, 2.736, 6.68], [8.749, 5.789, 6.605], [10.17, 7.874, 4.584], [9.304, 0.725, 2.869], [4.014, 0.027, 7.493], [10.278, 1.887, 0.543], [0.532, 8.67, 2.625], [3.206, 6.304, 2.901], [2.747, 1.019, 4.812], [4.842, 2.653, 4.506], [2.66, 6.608, 8.86], [1.872, 0.397, 9.557], [0.572, 9.715, 7.851], [5.942, 3.839, 10.708], [9.786, 6.108, 1.87], [2.957, 5.528, 6.032], [4.63, 2.583, 1.875], [0.379, 6.999, 7.443], [3.278, 4.565, 0.902], [4.226, 4.353, 8.448], [6.858, 4.602, 8.114], [5.602, 8.968, 3.024], [1.31, 3.516, 8.722], [6.43, 8.89, 5.62], [0.962, 8.424, 10.08], [0.577, 10.289, 0.502]], "Si": [[7.215, 5.224, 6.711], [3.921, 7.67, 8.836], [6.294, 3.404, 4.239], [7.758, 1.309, 2.764], [5.326, 7.776, 6.087]], "Ta": [[0.175, 1.895, 2.193], [4.814, 9.973, 1.675], [8.493, 2.125, 10.856], [10.19, 9.841, 3.438], [3.398, 2.039, 3.101], [1.434, 8.608, 0.993], [4.423, 1.217, 6.074], [0.029, 2.332, 7.96], [0.092, 8.56, 6.435], [2.677, 6.744, 4.676], [5.196, 4.408, 1.246], [8.181, 7.878, 5.39], [5.754, 3.113, 8.817], [0.197, 10.348, 9.625], [8.266, 9.42, 0.236], [2.651, 4.256, 7.476], [3.701, 0.073, 9.398], [9.355, 5.819, 0.112], [1.915, 5.183, 2.013]]}}, "structure_relaxed_by_dft": {"cubic_cell_side_angstrom": 10.949, "positions_angstrom": {"Al": [[6.449, 9.943, 4.071], [0.656, 4.029, 4.302], [10.302, 5.149, 6.48], [0.93, 0.786, 4.992], [6.053, 7.22, 10.813], [9.865, 6.174, 3.578], [0.779, 6.823, 8.973]], "O": [[10.023, 1.059, 9.188], [6.646, 0.06, 2.55], [9.115, 8.534, 6.728], [4.324, 8.093, 7.258], [9.115, 9.082, 1.729], [7.881, 7.109, 10.586], [1.61, 7.739, 5.502], [10.911, 10.148, 5.242], [9.383, 9.395, 9.683], [0.666, 1.348, 6.678], [6.316, 6.573, 6.253], [10.033, 3.631, 7.42], [6.825, 4.14, 5.498], [7.989, 0.153, 0.08], [6.27, 8.92, 0.357], [0.215, 2.283, 4.244], [8.243, 9.515, 4.263], [4.364, 1.882, 9.361], [3.258, 8.725, 1.309], [5.686, 2.186, 7.106], [3.153, 9.167, 9.304], [7.704, 2.272, 1.397], [1.232, 4.787, 5.955], [0.349, 3.817, 2.225], [10.62, 5.839, 9.909], [4.473, 10.799, 10.917], [7.413, 2.169, 3.967], [8.096, 6.596, 3.903], [5.542, 0.121, 5.092], [10.008, 4.797, 4.716], [2.415, 3.702, 3.623], [4.925, 7.154, 9.561], [0.596, 0.1, 3.178], [4.098, 7.552, 4.737], [1.972, 1.772, 1.807], [7.408, 2.095, 9.191], [0.91, 5.888, 3.58], [5.639, 6.155, 1.117], [3.877, 0.139, 2.724], [1.439, 6.554, 0.865], [8.75, 3.965, 10.662], [6.16, 4.308, 2.948], [3.158, 2.732, 6.694], [8.605, 5.93, 6.522], [10.065, 7.826, 4.513], [9.248, 0.64, 2.822], [3.984, 0.033, 7.5], [10.314, 1.879, 0.563], [0.515, 8.592, 2.54], [3.28, 6.011, 2.933], [2.731, 1.009, 4.848], [4.839, 2.625, 4.517], [2.486, 6.622, 8.576], [1.622, 0.698, 9.249], [0.634, 9.489, 7.813], [5.967, 3.779, 10.686], [9.675, 6.016, 1.792], [3.684, 5.431, 6.038], [4.667, 2.512, 1.91], [0.002, 6.695, 7.367], [3.271, 4.417, 0.823], [4.313, 4.408, 8.525], [6.894, 4.597, 8.094], [5.601, 8.842, 2.963], [1.457, 3.618, 8.648], [6.313, 8.74, 5.493], [0.725, 8.263, 10.024], [0.769, 10.255, 0.394]], "Si": [[7.153, 5.184, 6.647], [3.71, 7.745, 8.72], [6.309, 3.335, 4.219], [7.71, 1.263, 2.666], [5.118, 7.696, 5.949]], "Ta": [[0.169, 1.835, 2.249], [4.773, 9.878, 1.668], [8.551, 1.99, 10.66], [10.08, 9.724, 3.402], [3.396, 1.996, 3.123], [1.456, 8.481, 0.942], [4.432, 1.211, 6.066], [0.181, 2.319, 8.118], [0.042, 8.477, 6.34], [2.619, 6.311, 4.742], [5.168, 4.359, 1.28], [8.032, 7.715, 5.354], [5.775, 3.112, 8.804], [0.171, 10.239, 9.531], [8.16, 9.286, 0.18], [2.832, 4.337, 7.417], [3.495, 0.207, 9.331], [9.177, 5.715, 0.057], [1.925, 5.081, 1.952]]}}, "run_times": ["melt and quench on the learned potential PET-MAD-S 1.6 (with VASP's single points, to correct its pressure), 6 runs (99 to 102 atoms): 7,012 to 7,991 s each on 4 vCPUs (AMD EPYC).", "r²SCAN+rVV10 relaxation in VASP, 6 runs (99 to 102 atoms): 505 to 1,620 s each on 16 vCPUs (AMD EPYC, Intel Xeon).", "r²SCAN response to a field in VASP, 4 runs (99 to 102 atoms): 1,132 to 3,382 s each on 16 vCPUs (AMD EPYC, Intel Xeon).", "r²SCAN+rVV10 force constants in VASP, 4 runs (99 to 102 atoms): 621 to 1,437 s each on 16 vCPUs (AMD EPYC, Intel Xeon).", "r²SCAN+rVV10 elastic constants in VASP, with no result: 1,439 s on 16 vCPUs (AMD EPYC).", "HSE06 levels in VASP, 4 runs (99 to 102 atoms): 188 to 247 s each on 16 vCPUs (AMD EPYC, Intel Xeon).", "r²SCAN optical spectrum in VASP, 4 runs (99 to 102 atoms): 637 to 882 s each on 16 vCPUs (AMD EPYC, Intel Xeon).", "r²SCAN+rVV10 elastic constants in VASP, 5 runs (99 to 102 atoms): 823 to 2,898 s each on 16 vCPUs (AMD EPYC, Intel Xeon).", "r²SCAN response to a field in VASP (again, by damped steps, as the Born charges had missed their sum rule) (102 atoms): 1,519 s on 16 vCPUs (Intel Xeon)."]}